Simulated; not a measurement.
{"formula": "Na2FeIrO6", "space_group": "Cm", "property": "band gap", "method": {"name": "HSE06, without phonons or spin–orbit coupling", "program": "dft", "known_error": "In our tests on 44 magnetic insulators of 3d metals, HSE06 missed the measured gap, mostly an edge of absorption, by 0.7 eV on average, and was usually too wide."}, "notes": ["Whether the gap is direct is judged in the zone of the magnetic cell, which is twice as large as the crystal's primitive cell and folds its bands.", "HSE06 with spin–orbit coupling isn't set up here for magnets.", "Spin–orbit coupling, which is left out, may change this gap.", "An atomic sphere holds only a third to three quarters of a 4d or 5d ion's spin.", "The remaining notes are on the crystal's structure and ground state.", "The magnetic orders were compared without spin–orbit coupling, which is strong on Ir, and can change which is lowest.", "r²SCAN+U can choose the wrong magnetic order, or give one to a crystal that really has none."], "caution": "Some of these results are doubtful; see the notes after them.", "values": {"band_gap_eV": 0.36, "gap_type": "indirect", "least_direct_gap_eV": 0.66, "band_gap_with_spin_orbit_eV": null, "sizes_of_the_largest_moments_within_atomic_spheres_μB": {"Fe": 3.95, "Ir": 0.74, "O": 0.31}}, "structure": {"cell": {"a": 9.234, "b": 5.408, "c": 5.382, "beta": 125.43}, "sites": [["Na", "2a", 0, 0, 0], ["Na", "2a", 0.4991, 0, 0.4739], ["Fe", "2a", 0.247, 0, 0.7411], ["Ir", "2a", 0.7497, 0, 0.2354], ["O", "2a", 0.5074, 0, 0.9084], ["O", "2a", 0.9939, 0, 0.5694], ["O", "4b", 0.2066, 0.2537, 0.4334], ["O", "4b", 0.2976, 0.2559, 0.0404]], "relaxed_in": "r²SCAN+U (U = 2.5 eV on Fe)", "starting_structure": "a calculated one from the Alexandria database"}, "ground_state": {"method": "r²SCAN+U", "program": "dft", "energy_above_hull_meV_per_atom": 43, "band_gap_eV": 0.0, "band_gap_with_spin_orbit_eV": 0.0, "magnetic_order": "antiferromagnetic", "kind_of_order_is_decided_in_this_method": false}, "notes_on_the_results": {"notes": ["HSE06 can hold up moments and open a false gap in a compound of a 4d or 5d metal that is really a metal, as many ruthenates and molybdates are.", "The remaining notes are on the crystal's structure and ground state.", "The crystal's relaxation began in space group R-3 with 10 atoms in the primitive cell, and didn't keep that symmetry.", "The magnetic order is undecided, since the lowest states are too close to rank with confidence.", "Against the structure on which the magnetic orders were first compared, the lowest one's relaxation shifts atoms by up to 0.30 Å.", "The crystal comes out as a metal with its U, which suits insulators: a U favours moments, and an order of charges or orbitals that would open a gap can be missed."]}, "run_times": {"this_property": ["HSE06 single point with band energies, 3 runs (20 atoms, 75 k-points, spin-polarised): from 2.0 min (bands at 7 k-points) to 2.8 min (bands at 12 k-points) on 16 vCPUs (Intel Xeon), summing to 7.3 min.", "PBEsol+U single point, 4 runs (20 atoms, 12 k-points, spin-polarised): 5 to 7 s each on 4 vCPUs (AMD EPYC), summing to 25 s.", "PBEsol+U search for the lowest filling of the orbitals (20 atoms, 12 k-points, spin-polarised, light settings): 33 s on 4 vCPUs (AMD EPYC).", "Together these used 2.0 vCPU-hours."]}}